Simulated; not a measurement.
{"formula": "Cs2LaCu3F12", "space_group": "R-3m", "property": "Bader charges", "method": {"name": "r²SCAN, with Bader's analysis of the density", "program": "our DFT code", "known_error": "In our tests on over 100 crystals, our DFT code's and VASP's mean charges of an element differed by 0.01 e in the median, and by about 0.3 e at most, in perchlorates, where our DFT code's match a calculation with all the electrons."}, "notes": ["A Bader charge is not an oxidation state: in a salt it's usually smaller, and in an alloy it also counts how the atoms share the space.", "Our own script averages the atoms' charges, and gives any maximum of the density on a bond between two like atoms of a non-metal or metalloid to those atoms.", "Electrons between the atoms, as in an electride, count as an atom's unless the density has a maximum there.", "The remaining notes are on the crystal's structure and ground state.", "Without a U, r²SCAN can turn an insulating oxide or halide with moments into a metal.", "r²SCAN can give a metal moments that are too large, or that the real one lacks, and can choose the wrong order."], "caution": "The crystal's structure or ground state is in some doubt; see the notes after the results.", "values": {"mean_charges_e": {"Cs": 0.94, "La": 2.41, "Cu": 1.56, "F": -0.75}, "mean_basin_volumes_Å3": {"Cs": 34.8, "La": 17.9, "Cu": 8.0, "F": 14.3}}, "structure": {"cell": {"a": 7.664, "c": 16.67}, "sites": [["Cs", "6c", 0, 0, 0.3922], ["La", "3a", 0, 0, 0], ["Cu", "9d", 0.5, 0, 0.5], ["F", "18h", 0.1206, 0.8794, 0.152], ["F", "18h", 0.1701, 0.8299, 0.9466]], "relaxed_in": "r²SCAN", "starting_structure": "a calculated one from the Alexandria database"}, "ground_state": {"method": "r²SCAN", "program": "our DFT code", "energy_above_hull_meV_per_atom": 36, "magnetic_order": "ferromagnetic", "kind_of_order_is_decided_in_this_method": false}, "notes_on_the_results": {"notes": ["The remaining notes are on the crystal's structure and ground state.", "The magnetic order is undecided, since the lowest states are too close to rank with confidence."]}, "run_times": {"this_property": ["Our DFT code, r²SCAN single point with Bader charges (18 atoms, 400 k-points, spin-polarised): 56 s on 16 vCPUs (Intel Xeon)."]}}